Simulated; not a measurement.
{"series": "Adatoms on Cu(111) under 1.5% of biaxial tension", "what_changes": "the adatom", "about": "These values are gathered from the members' own records, and the series may have further members that aren't given here. A pair of members is compared in the methods that have both. The methods disagree on it if two put it in opposite orders, each by more than any stated margin, and it's otherwise too close to tell if one is within that margin. Signs are counted likewise. A percentage is null where the mean size is within the margin. Agreement between methods doesn't show that they're right.", "quantities": [{"quantity": "barrier for hopping, in the easiest direction, in eV", "methods_and_checks": ["Plane-wave PAW in the DFT code. Sites and paths were searched on a learned potential that was corrected to each member's first method, and were converged in every semilocal one, while any hybrid's values are single points. A barrier for hopping is the highest saddle on the lowest route that was found from the adatom's lowest site to a copy of it, less that site's energy. On flat faces, mostly of metals, r²SCAN+rVV10's barriers have a median error of 26% against 87 measurements, which misses our mark of 20%. No strained, capped, alloyed or partly covered metal was among them."], "members": [{"member": "Al", "r²SCAN+rVV10": 0.047, "PBEsol": 0.047, "RPBE": 0.043}, {"member": "Ti", "r²SCAN+rVV10": 0.013, "PBEsol": 0.021, "RPBE": 0.008}, {"member": "Mn", "r²SCAN+rVV10": 0.03, "PBEsol": 0.032, "RPBE": 0.029}, {"member": "Co", "r²SCAN+rVV10": 0.043, "PBEsol": 0.055, "RPBE": 0.047}, {"member": "Ni", "r²SCAN+rVV10": 0.057, "PBEsol": 0.056, "RPBE": 0.046}, {"member": "Cu", "r²SCAN+rVV10": 0.063, "PBEsol": 0.064, "RPBE": 0.057}, {"member": "Mo", "r²SCAN+rVV10": 0.024, "PBEsol": 0.021, "RPBE": 0.02}, {"member": "Ru", "r²SCAN+rVV10": 0.026, "PBEsol": 0.018, "RPBE": 0.016}, {"member": "Ag", "r²SCAN+rVV10": 0.047, "PBEsol": 0.049, "RPBE": 0.041}, {"member": "Ta", "r²SCAN+rVV10": 0.032, "PBEsol": 0.053, "RPBE": 0.044}, {"member": "W", "r²SCAN+rVV10": 0.021, "PBEsol": 0.01, "RPBE": 0.015}, {"member": "Ir", "note": "Its own record lists a doubt.", "r²SCAN+rVV10": 0.02, "PBEsol": 0.089, "RPBE": 0.076}, {"member": "Pt", "r²SCAN+rVV10": 0.06, "PBEsol": 0.059, "RPBE": 0.048}, {"member": "Au", "r²SCAN+rVV10": 0.07, "PBEsol": 0.07, "RPBE": 0.067}], "agreement": {"margin": 0.02, "all methods": {"on_each_member's_sign": {"agree": 9, "disagree": 0, "too_close_to_tell": 5}, "on_each_pair's_order": {"agree": 30, "disagree": 6, "too_close_to_tell": 55}}, "PBEsol against r²SCAN+rVV10": {"on_each_member's_sign": {"agree": 10, "disagree": 0, "too_close_to_tell": 4}, "on_each_pair's_order": {"agree": 32, "disagree": 6, "too_close_to_tell": 53}, "mean_difference": 0.0065, "mean_absolute_difference_as_percent_of_the_mean_size": 25.1, "mean_absolute_difference_in_changes_between_members_as_percent_of_their_mean_size": 80.4}, "RPBE against r²SCAN+rVV10": {"on_each_member's_sign": {"agree": 9, "disagree": 0, "too_close_to_tell": 5}, "on_each_pair's_order": {"agree": 31, "disagree": 5, "too_close_to_tell": 55}, "mean_difference": 0.000286, "mean_absolute_difference_as_percent_of_the_mean_size": 25.3, "mean_absolute_difference_in_changes_between_members_as_percent_of_their_mean_size": 67.2}}}, {"quantity": "adsorption energy, in eV", "methods_and_checks": ["Plane-wave PAW in the DFT code. Sites and paths were searched on a learned potential that was corrected to each member's first method, and were converged in every semilocal one, while any hybrid's values are single points. An adsorption energy is from the clean slab and the free atom, and is negative where the atom binds. Against 26 measured adsorption energies of metal atoms, nearly all on metals, r²SCAN+rVV10's median error is 26% (0.53 eV; always guessing the measured median gives 15%), and it binds too strongly in 21. That misses our mark of 10%."], "members": [{"member": "Al", "r²SCAN+rVV10": -3.361, "PBEsol": -3.424, "RPBE": -2.643}, {"member": "Ti", "r²SCAN+rVV10": -3.42, "PBEsol": -3.868, "RPBE": -2.93}, {"member": "Mn", "r²SCAN+rVV10": -2.741, "PBEsol": -2.892, "RPBE": -2.05}, {"member": "Co", "r²SCAN+rVV10": -3.147, "PBEsol": -3.335, "RPBE": -2.384}, {"member": "Ni", "r²SCAN+rVV10": -3.142, "PBEsol": -3.603, "RPBE": -2.556}, {"member": "Cu", "r²SCAN+rVV10": -3.187, "PBEsol": -3.125, "RPBE": -2.317}, {"member": "Mo", "r²SCAN+rVV10": -2.532, "PBEsol": -2.879, "RPBE": -2.004}, {"member": "Ru", "r²SCAN+rVV10": -3.469, "PBEsol": -3.889, "RPBE": -2.724}, {"member": "Ag", "r²SCAN+rVV10": -2.724, "PBEsol": -2.632, "RPBE": -1.823}, {"member": "Ta", "r²SCAN+rVV10": -4.116, "PBEsol": -4.619, "RPBE": -3.345}, {"member": "W", "r²SCAN+rVV10": -3.171, "PBEsol": -3.621, "RPBE": -2.624}, {"member": "Ir", "note": "Its own record lists a doubt.", "r²SCAN+rVV10": -4.22, "PBEsol": -4.921, "RPBE": -3.595}, {"member": "Pt", "r²SCAN+rVV10": -4.757, "PBEsol": -4.947, "RPBE": -3.841}, {"member": "Au", "r²SCAN+rVV10": -3.497, "PBEsol": -3.366, "RPBE": -2.471}], "agreement": {"margin": 0.02, "all methods": {"on_each_member's_sign": {"agree": 14, "disagree": 0}, "on_each_pair's_order": {"agree": 75, "disagree": 11, "too_close_to_tell": 5}}, "PBEsol against r²SCAN+rVV10": {"on_each_member's_sign": {"agree": 14, "disagree": 0}, "on_each_pair's_order": {"agree": 76, "disagree": 10, "too_close_to_tell": 5}, "mean_difference": -0.26, "mean_absolute_difference_as_percent_of_the_mean_size": 8.9, "mean_absolute_difference_in_changes_between_members_as_percent_of_their_mean_size": 43.2}, "RPBE against r²SCAN+rVV10": {"on_each_member's_sign": {"agree": 14, "disagree": 0}, "on_each_pair's_order": {"agree": 78, "disagree": 9, "too_close_to_tell": 4}, "mean_difference": 0.727, "mean_absolute_difference_as_percent_of_the_mean_size": 21.4, "mean_absolute_difference_in_changes_between_members_as_percent_of_their_mean_size": 27.7}}}]}